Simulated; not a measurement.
{"formula": "YAl3N4", "space_group": "Cm", "property": "a dopant's or impurity's charge states, levels and formation energy", "of": {"defect": "Pb on Y's site"}, "series": ["Guests on Y's site in YAl3N4 (Cm)", "Pb on Y's site in different crystals"], "results": {"r²SCAN": {"method": {"name": "r²SCAN supercell at one k-point, searched from several starting structures in PBEsol, corrected for its size, and set against HSE06's band edges, with the energies of the states that are stable or nearly so from a larger supercell of 144 atoms", "program": "VASP 6.6.1 for the supercells and the alignment of the band edges, and our DFT code for the host's permittivities, gap in HSE06 and competing phases, with our own scripts for the search, the relaxations and the size correction", "known_error": "As it's run here, 16 levels of single donors were 0.12 eV from measured ones on average, or 39% of their mean depth. It gave no value for 4 more, which may be the harder ones. The tests of the method as it's run here weren't blind: the calculation, and our rules for which values count, were refined after results on those cases had been seen, though nothing was fitted to them. With earlier builds and no larger supercell, a blind test missed our pass mark on 20 donors, whose depths were 0.15 eV from measured ones on average (75% of the mean depth). Formation energies were checked only for 8 interstitial 3d metals in Si, and were 0.43 eV (16%) from measured ones on average, and mostly too low.", "formation_energies": "They are VASP's, all lowered by 0.04 eV, which is our DFT code's difference from it on single points at a charge of +1, each with its own elements. That is because VASP's PAW files here are lighter."}, "values": {"host_band_gap_in_HSE06_eV": 3.71, "stable_charges": null, "transition_levels": [{"charges": "+1/0", "above_valence_band_eV": null, "below_conduction_band_eV": null}], "formation_energy_with_fermi_level_at_valence_band_top_eV": {"+1": -0.42, "0": null}, "formation_energy_with_fermi_level_in_mid_gap_eV": 1.44, "growth_for_these_energies": {"favours_the_defect": "most", "chemical_potentials_from_elements_at_0_K_eV": {"Pb": 0.0, "Y": -2.89}, "in_equilibrium_with": ["the phases into which the crystal would decompose, in its place", "N₂ gas at 1000 K and 1 bar", "elemental Pb", "solid YN from the Materials Project"]}}, "bader_charges": {"method": "Bader's partition of r²SCAN's density in our DFT code, on VASP's structures and spins, in units of e. They are usually much smaller than formal charges.", "by_the_cell's_charge": {"+1": {"guest": 1.52, "atom_that_it_replaces": 1.93, "nearest_neighbours": [{"element": "N", "count": 4, "mean_charge": -2.01, "in_the_perfect_crystal": -2.27}]}, "−1": {"guest": 0.88, "atom_that_it_replaces": 1.93, "nearest_neighbours": [{"element": "N", "count": 4, "mean_charge": -2.2, "in_the_perfect_crystal": -2.27}]}}}, "second_code": {"method": "Our DFT code repeated the stable states in r²SCAN as single points on VASP's structures and spins, with its own PAW files and its own energies of the elements. It then searched each for a lower electronic state, with the spin free and the atoms held. The structures, the band edges, any change in a larger supercell and any hydrogen-like estimate are taken from the first calculation, so those aren't checked.", "formation_energy_from_the_elements_in_mid_gap": {"VASP_eV": 4.37, "dft_eV": 4.33, "difference_as_percent": -0.9}, "search_by_charge": {"+1": "It found no state more than 0.05 eV lower.", "−1": "It found no state more than 0.05 eV lower."}}}, "HSE06": {"method": {"name": "HSE06 supercell at one k-point, with the atoms relaxed from where r²SCAN left them after a search in PBEsol, and corrected for its size, with r²SCAN's changes of energy in a larger supercell of 144 atoms", "program": "Our DFT code, after the semilocal runs in VASP 6.6.1, with our own scripts for the search, the relaxations and the size correction", "known_error": "As it's run here, 19 levels of single donors were 0.10 eV from measured ones on average, or 32% of their mean depth. It gave no value for 1 more, which may be the harder ones. The tests of the method as it's run here weren't blind: the calculation, and our rules for which values count, were refined after results on those cases had been seen, though nothing was fitted to them. With an earlier build of VASP, no larger supercell and the atoms held, a blind test missed our pass mark on 20 donors, whose depths were 0.13 eV from measured ones on average (59% of the mean depth)."}, "values": {"host_band_gap_eV": 3.73, "stable_charges": null, "transition_levels": [{"charges": "+1/-1", "above_valence_band_eV": null, "below_conduction_band_eV": null}]}, "second_code": {"method": "For a random sample, VASP repeated this study in HSE06 with its own PAW files, from the same structures of r²SCAN's, which it relaxed. It shares the host's gap, the step from the supercell's k-point to the valence-band top, the permittivity and r²SCAN's changes in a larger supercell. It tried only the spins that r²SCAN had, and made no search for a lower state.", "formation_energy_from_the_elements_in_mid_gap": {"dft_eV": 4.47, "VASP_eV": 4.49, "difference_as_percent": 0.4}, "result": "Neither code has a settled deep level."}}, "DD-RSH-CAM": {"method": {"name": "DD-RSH-CAM supercell at one k-point, with the atoms relaxed from where r²SCAN left them after a search in PBEsol, and corrected for its size, with r²SCAN's changes of energy in a larger supercell of 144 atoms", "program": "Our DFT code, after the semilocal runs in VASP 6.6.1, with our own scripts for the search, the relaxations and the size correction", "known_error": "As it's run here, 20 levels of single donors were 0.15 eV from measured ones on average, or 50% of their mean depth, and mostly too deep. The tests of the method as it's run here weren't blind: the calculation, and our rules for which values count, were refined after results on those cases had been seen, though nothing was fitted to them. With an earlier build of VASP, no larger supercell and the atoms held, a blind test missed our pass mark on 17 donors, whose depths were 0.19 eV from measured ones on average (79% of the mean depth)."}, "values": {"host_band_gap_eV": 4.26, "stable_charges": null, "transition_levels": [{"charges": "+1/-1", "above_valence_band_eV": null, "below_conduction_band_eV": null}]}, "second_code": {"method": "For a random sample, VASP repeated this study in DD-RSH-CAM with its own PAW files, from the same structures of r²SCAN's, which it relaxed. It shares the host's gap, the step from the supercell's k-point to the valence-band top, the permittivity and r²SCAN's changes in a larger supercell. It tried only the spins that r²SCAN had, and made no search for a lower state.", "result": "Neither code has a settled deep level."}}}, "agreement": "No functional gave this defect settled charges or levels, so there are none to compare.", "formation_energy_from_the_elements_in_mid_gap": {"about": "The guest comes from its element at 0 K, and any atom that it replaces returns to its own, so no compound limits their chemical potentials. The Fermi level is in the middle of HSE06's gap, and each method has its own lowest charge there. The elements have r²SCAN's structures and magnetic orders in each method, but for weak moments and moves worth under 0.05 eV, and any change that r²SCAN found in a larger supercell is added in each. Unless it's noted otherwise, the r²SCAN and rev-vdW-DF2 values are VASP's, shifted by our DFT code's difference from it on single points in r²SCAN. The HSE06 value comes from the same code and supercells as its levels, with no dispersion forces. The rev-vdW-DF2 value comes from single points in VASP on r²SCAN's structures and spins, at each charge within 0.5 eV of the lowest in r²SCAN. HSE06's and rev-vdW-DF2's formation energies haven't been checked against measurements. HSE06's value rests on elemental Y, and a hybrid is poorly suited to a metal with partly filled d bands.", "r²SCAN": {"program": "VASP, shifted towards our DFT code", "charge": 1, "energy_eV": 4.33}, "HSE06": {"program": "our DFT code", "charge": 1, "energy_eV": 4.47, "by_charge_with_fermi_level_at_valence_band_top_eV": {"+1": 2.6}}, "rev-vdW-DF2": {"program": "VASP, shifted towards our DFT code", "charge": 1, "energy_eV": 4.34}, "agreement": {"on_the_sign": "they agree", "spread_eV": 0.14, "spread_as_percent_of_the_mean_size": 3}}, "explaining_quantities": {"about": "These are for the first supercell, and the charges that came out stable, except those whose energy is only an estimate. Each functional relaxes from the last one's structure, and stops once it's predicted to gain under 8 meV more (16 in r²SCAN, after its first step), so distances may be a few hundredths of an Å off its own minimum, or still the last one's. One k-point can split bonds that should be equal, by as much as 6% for a soft centre in a narrow gap, and so a splitting of that size doesn't show a real distortion. A guest's move off its site may be false too. Orbitals are Kohn–Sham ones at the supercell's one k-point, which misses the band edges, and count from that functional's own valence-band top with no correction for the cell's charge, so they aren't transition levels. The nearest atoms needn't all be bonded.", "host_band_edges_on_r²SCAN's_structure_with_the_mean_potentials_aligned": {"r²SCAN": {"valence_band_top_eV": 0.0, "conduction_band_bottom_eV": 2.99}, "HSE06": {"valence_band_top_eV": -0.67, "conduction_band_bottom_eV": 3.04}}, "host_static_permittivity_in_r²SCAN_principal_values": [9.7, 9.8, 11.6], "r²SCAN": {"moments_and_shares": "within VASP's atomic spheres", "nearest_atoms_of_the_replaced_atom_Å": {"N": [2.13, 2.13, 2.2, 2.21]}, "by_charge": {"+1": {"is_settled": false, "nearest_atoms_Å": {"N": [2.1, 2.1, 2.16, 2.16]}, "guest_off_its_site_Å": 0.05, "largest_move_of_a_host_atom_Å": 0.07, "the_cell's_moment_μB": 0, "highest_filled_orbital": {"eV": -0.11, "percent_on_the_guest": 0}, "lowest_empty_orbital": {"eV": 2.77, "percent_on_the_guest": 24}}, "-1": {"is_settled": false, "nearest_atoms_Å": {"N": [2.23, 2.23, 2.32, 2.57]}, "guest_off_its_site_Å": 0.19, "largest_move_of_a_host_atom_Å": 0.55, "the_cell's_moment_μB": 0, "highest_filled_orbital": {"eV": 1.88, "percent_on_the_guest": 22}, "lowest_empty_orbital": {"eV": 3.79, "percent_on_the_guest": 9}}}}, "HSE06": {"moments_and_shares": "Hirshfeld's and Voronoi's, in our DFT code", "nearest_atoms_of_the_replaced_atom_Å": {"N": [2.12, 2.12, 2.19, 2.21]}, "by_charge": {"+1": {"is_settled": false, "nearest_atoms_Å": {"N": [2.08, 2.08, 2.14, 2.14]}, "guest_off_its_site_Å": 0.05, "largest_move_of_a_host_atom_Å": 0.07, "the_cell's_moment_μB": 0, "highest_filled_orbital": {"eV": -0.11, "percent_on_the_guest": 0}, "lowest_empty_orbital": {"eV": 3.81, "percent_on_the_guest": 20}}, "-1": {"is_settled": false, "nearest_atoms_Å": {"N": [2.21, 2.21, 2.3, 2.61]}, "guest_off_its_site_Å": 0.17, "largest_move_of_a_host_atom_Å": 0.57, "the_cell's_moment_μB": 0, "highest_filled_orbital": {"eV": 2.17, "percent_on_the_guest": 21}, "lowest_empty_orbital": {"eV": 4.56, "percent_on_the_guest": 6}}}}, "DD-RSH-CAM": {"moments_and_shares": "Hirshfeld's and Voronoi's, in our DFT code", "nearest_atoms_of_the_replaced_atom_Å": {"N": [2.12, 2.12, 2.19, 2.21]}, "by_charge": {"+1": {"is_settled": false, "nearest_atoms_Å": {"N": [2.08, 2.08, 2.14, 2.14]}, "guest_off_its_site_Å": 0.05, "largest_move_of_a_host_atom_Å": 0.07, "the_cell's_moment_μB": 0, "highest_filled_orbital": {"eV": -0.11, "percent_on_the_guest": 0}, "lowest_empty_orbital": {"eV": 4.58, "percent_on_the_guest": 18}}, "-1": {"is_settled": false, "nearest_atoms_Å": {"N": [2.2, 2.21, 2.3, 2.62]}, "guest_off_its_site_Å": 0.17, "largest_move_of_a_host_atom_Å": 0.58, "the_cell's_moment_μB": 0, "highest_filled_orbital": {"eV": 2.3, "percent_on_the_guest": 22}, "lowest_empty_orbital": {"eV": 5.19, "percent_on_the_guest": 5}}}}}, "structure": {"host": {"relaxed_in": "r²SCAN", "relaxed_by": "our DFT code", "cell": {"a": 11.845, "b": 3.271, "c": 5.736, "beta": 118.34}, "sites": [["Y", "2a", 0, 0, 0], ["Al", "2a", 0.2359, 0, 0.8852], ["Al", "2a", 0.4979, 0, 0.4855], ["Al", "2a", 0.7508, 0, 0.414], ["N", "2a", 0.053, 0, 0.6809], ["N", "2a", 0.3036, 0, 0.2896], ["N", "2a", 0.5731, 0, 0.2669], ["N", "2a", 0.7878, 0, 0.784]], "starting_structure": "an ordered model of a disordered alloy, made by putting other elements into a structure from the Materials Project or the Crystallography Open Database and relaxing it with the learned potential PET-OMat"}, "defect_in_r²SCAN": {"supercell_vectors_Å": [[0.0, -9.812, 0.0], [9.133, 0.0, 5.029], [-8.634, -4.906, 5.067]], "the_16_nearest_atoms_from_the_guest_by_charge_Å": {"+1, not settled": [["N", 0.19, -1.57, 1.37], ["N", 0.19, 1.57, 1.38], ["N", 1.51, 0.0, -1.53], ["N", -1.87, 0.0, -1.07], ["Al", 3.17, 0.0, -0.51], ["Al", -1.3, 0.0, -2.96], ["Al", -1.32, -1.62, 2.49], ["Al", -1.32, 1.61, 2.49], ["Y", 0.05, 3.26, 0.03], ["N", 2.89, 0.0, 1.5], ["Y", 0.05, -3.26, 0.03], ["Al", -2.78, 1.67, -0.52], ["Al", -2.78, -1.67, -0.53], ["Al", 1.93, 1.61, 2.12], ["Al", 1.93, -1.61, 2.12], ["Al", 1.4, 1.66, -2.57]], "-1, not settled": [["N", 0.38, 1.6, 1.5], ["N", 0.39, -1.59, 1.51], ["N", 1.77, 0.02, -1.51], ["N", -2.25, 0.02, -1.24], ["Al", -1.26, 0.01, -2.9], ["Y", 0.18, -3.18, 0.1], ["Y", 0.18, 3.2, 0.1], ["Al", -1.14, -1.6, 2.54], ["Al", -2.72, -1.65, -0.5], ["Al", -1.14, 1.62, 2.54], ["Al", -2.72, 1.68, -0.5], ["Al", 3.31, 0.01, -0.43], ["Al", 1.55, -1.6, -2.48], ["Al", 1.55, 1.63, -2.48], ["Al", 2.1, -1.58, 2.19], ["Al", 2.09, 1.6, 2.19]]}}}, "notes": {"on all the methods": ["Charges from +1 to −1 were calculated, in a supercell of 72 atoms whose images lie 9.8 Å apart. There, at one mean-value k-point, away from Γ, VASP relaxed 28 defect structures with PBEsol, and then, with r²SCAN, the best at each charge that the defect held. A relaxation stops, often at its first step in the second functional, once it is predicted to gain under 4 meV more in the first or 8 meV in the second (16 after its first step), and that gain is counted. One that runs out of steps may have up to 50 meV left. The size correction (after Kumagai and Oba) uses a static permittivity of 9.7 to 11.6 by axis. Of the structures in PBEsol, 12 began from random distortions, at charges of +1, 0 and −1. Where PBEsol left other forms near the best there, the lowest few were relaxed in r²SCAN too. Last, two in PBEsol began from the best structure of a nearby charge. That stage found no clearly lower state that is counted.", "Spin–orbit coupling is left out, and could move a level in the 6p shell of Pb by half an eV or more, though hardly one in its 6s shell.", "Only the nearest neighbours are listed, so longer bonds may be left out.", "Every value leaves out spin–orbit coupling, which in r²SCAN hardly changes the host's gap.", "The host was relaxed with its symmetry kept. On a coarser k-mesh that both codes took, VASP's gap with the supercell's PAW files differs from our DFT code's in HSE06 by −0.021 eV (−0.6%), and in DD-RSH-CAM by −0.032 eV (−0.8%).", "DD-RSH-CAM's share of exact exchange comes from the electronic permittivity in r²SCAN, and wasn't made self-consistent. Fitted to the screening in the random-phase approximation on r²SCAN's bands, its inverse range is 1.39 Å⁻¹.", "The search can still miss a lower structure. In 91 settled defects of a random sample, twelve further random starting structures at each charge that they held lowered the least energy at some Fermi level by over 0.1 eV in 11, in r²SCAN's first supercell. The median of those falls was 0.4 eV (17% of the gap), and the largest 1.9 eV. Counting unstable charges too, 27 of 424 states fell by over 0.1 eV. This record's values include no such further random structures.", "To scale any error here, 0.1 eV is 2.7% of this crystal's gap in HSE06. The tests and other runs of ours that the methods' notes cite mostly used earlier builds of the programs."], "on r²SCAN": ["Aligned by the mean electrostatic potential, HSE06's valence-band top lies 0.67 eV below r²SCAN's, and its conduction-band bottom 0.05 eV above r²SCAN's, whose gap is 2.99 eV with the supercell's settings. Unless it is said below, a deep level stays put while those edges move, so its depth changes by that edge's shift.", "With r²SCAN, VASP also relaxed the states that are stable or nearly so in a larger supercell, of 144 atoms whose images lie 12.4 Å apart, and corrected them likewise. That changed their energies by +0.01 eV at +1 and −0.26 eV at −1. The results include those changes, while the structures are the first cell's. Any other charge takes the change of the nearest one that was repeated. Counting from the valence-band top, the first cell alone gave (+1/−1) unsettled at 3.12 eV.", "The level (+1/0) isn't settled: at a charge of 0, the search for a trapped electron found, as its lowest, one that has at most a quarter of its orbital on any one atom, and whose depth this method can't give. Such a carrier can still be a small polaron that one atom shares with its neighbours. By r²SCAN or r²SCAN+rVV10, with the self-interaction taken out, most that we examined had over two thirds of their orbital on seven atoms. Whatever that state's energy, the charges +1 and −1 cross 2.99 eV above the valence-band top and 0.72 eV below the conduction-band bottom, so the donor level is at least that deep.", "At a charge of +1, it has 4 N at 2.10 to 2.16 Å, where Y had 4 N at 2.12 to 2.21 Å. At a charge of −1, it has 4 N at 2.23 to 2.57 Å, where Y had 4 N at 2.12 to 2.21 Å.", "These energies put the crystal 276 meV per atom above its competing phases of other formulas, so it is taken as level with them, which narrows the chemical potentials' range or fixes them.", "These further numbers aren't settled. A state at a charge of 0 isn't counted, since a carrier might trap itself more deeply. If it is counted, then by r²SCAN's own states, at +1, 0 and −1, (+1/0) lies 0.91 eV below the conduction-band bottom, and (0/−1) lies 0.53 eV below the conduction-band bottom. At a charge of 0 the search for a trapped electron found one that is bound by 1.24 eV, but only 24% of it lies on its leading atom. The distortion that traps the electron costs 0.72 eV, so that its light would peak at 1.75 eV.", "Whether a charge more negative than 0 is stable isn't known, since that turns on an energy that this method can't give.", "These numbers aren't settled, and are only for information. The charges that came out stable are +1 and −1. With the Fermi level at the valence-band top, the formation energy came out at 3.26 eV or less at a charge of 0 and 5.56 eV at −1. A bound isn't a run's energy, but that of the next charge with a weakly bound carrier added. Counted from the valence-band top, the runs put the level (+1/−1) at 2.99 eV.", "N₂ is taken as no richer than at 1000 K and 1 bar, and all else is at 0 K. With the Fermi level less than 0.42 eV above the valence-band top its energy is below zero, so it would form until it had pushed the Fermi level back. No growth is in equilibrium with so unstable a crystal. ", "HSE06 often makes so wide a gap too narrow, by a few tenths of an eV or, in the widest, by over 2 eV, so levels may lie further from one edge or both than is given, and one just inside the true gap may be missed. The edges' error also passes into the formation energies of charged states, and of those with a shallow or localised carrier.", "The chemical potentials rest on energies at 0 K in r²SCAN, by our DFT code, of the elements, the host and any competing phases, each relaxed within its symmetry and searched for lower magnetic states in small cells. Those phases were picked from lists of known and predicted crystals by earlier calculations and learned potentials' estimates, so one may have been missed. Unmeasured cells that seem to be only the host with a little of the guest weren't counted."], "on HSE06": ["Our DFT code then relaxed the perfect cell and three of the defect's structures in HSE06, on the same lattice. The perfect cell's atoms moved by up to 0.01 Å, which gained 0.02 eV, and the defect's structures were given the same moves beforehand. The valence-band top and the gap of 3.73 eV are HSE06's by our DFT code for the crystal's own cell, whose atoms were relaxed likewise, but on a k-mesh and with its symmetry kept. That widened the gap by 0.02 eV.", "At each structure's end our DFT code searched for a lower electronic state, with the net spin free. The atoms were held in that search, so it can miss a state that is lower only once they have moved. For the states that count it found none more than 0.03 eV lower.", "With r²SCAN, VASP also relaxed the states that are stable or nearly so in a larger supercell, of 144 atoms whose images lie 12.4 Å apart, and corrected them likewise. That changed their energies by +0.01 eV at +1 and −0.26 eV at −1. HSE06 wasn't run in that cell, and its energies at those charges are given the same changes. Any other charge takes the change of the nearest one that was repeated.", "As the Fermi level rises through the gap, the defect's charge seems to go from +1 to −1. (+1/−1) isn't settled: at a charge of 0, the search for a trapped electron found, as its lowest, one that has at most a quarter of its orbital on any one atom, and whose depth this method can't give. Such a carrier can still be a small polaron that one atom shares with its neighbours. By r²SCAN or r²SCAN+rVV10, with the self-interaction taken out, most that we examined had over two thirds of their orbital on seven atoms. Whatever that state's energy, the charges +1 and −1 cross 3.00 eV above the valence-band top and 0.73 eV below the conduction-band bottom, so the donor level is at least that deep. The charge of −1 may not be stable at all, since the state at a charge of 0 may lie lower.", "Counting from the valence-band top, the study from r²SCAN's energies, in HSE06's gap of 3.71 eV on r²SCAN's structure, has (+1/−1) unsettled at 2.99 eV. Not all of that study's levels are settled.", "At a charge of +1, it has 4 N at 2.08 to 2.14 Å, where Y had 4 N at 2.12 to 2.21 Å. At a charge of −1, it has 4 N at 2.21 to 2.61 Å, where Y had 4 N at 2.12 to 2.21 Å.", "The defect's own relaxation in HSE06 gained 0.01 eV at +1 and 0.01 eV at −1.", "These further numbers aren't settled. A state at a charge of 0 isn't counted, since a carrier is held only weakly or loosely, and a distortion that wasn't calculated might trap it. If it is counted, then by HSE06's own states, at +1, 0 and −1, (+1/0) lies 0.86 eV below the conduction-band bottom, and (0/−1) lies 0.61 eV below the conduction-band bottom.", "HSE06 often makes so wide a gap too narrow, by a few tenths of an eV or, in the widest, by over 2 eV, so levels may lie further from one edge or both than is given, and one just inside the true gap may be missed."], "on DD-RSH-CAM": ["Our DFT code then relaxed the perfect cell and three of the defect's structures in DD-RSH-CAM, on the same lattice. The perfect cell's atoms moved by up to 0.01 Å, which gained 0.03 eV, and the defect's structures were given the same moves beforehand. The valence-band top and the gap of 4.26 eV are DD-RSH-CAM's by our DFT code for the crystal's own cell, whose atoms were relaxed likewise, but on a k-mesh and with its symmetry kept. That widened the gap by 0.04 eV. DD-RSH-CAM's share of exact exchange falls from 100% at short range to 20% at long range, which is the inverse of the crystal's electronic permittivity, and is half way between at 0.3 Å.", "At each structure's end our DFT code searched for a lower electronic state, with the net spin free. The atoms were held in that search, so it can miss a state that is lower only once they have moved. For the states that count it found none more than 0.03 eV lower.", "With r²SCAN, VASP also relaxed the states that are stable or nearly so in a larger supercell, of 144 atoms whose images lie 12.4 Å apart, and corrected them likewise. That changed their energies by +0.01 eV at +1 and −0.26 eV at −1. DD-RSH-CAM wasn't run in that cell, and its energies at those charges are given the same changes. Any other charge takes the change of the nearest one that was repeated.", "As the Fermi level rises through the gap, the defect's charge seems to go from +1 to −1. (+1/−1) isn't settled: at a charge of 0, the search for a trapped electron found, as its lowest, one that has at most a quarter of its orbital on any one atom, and whose depth this method can't give. Such a carrier can still be a small polaron that one atom shares with its neighbours. By r²SCAN or r²SCAN+rVV10, with the self-interaction taken out, most that we examined had over two thirds of their orbital on seven atoms. Whatever that state's energy, the charges +1 and −1 cross 3.51 eV above the valence-band top and 0.75 eV below the conduction-band bottom, so the donor level is at least that deep. The charge of −1 may not be stable at all, since the state at a charge of 0 may lie lower.", "Counting from the valence-band top, the study from r²SCAN's energies, in HSE06's gap of 3.7 eV, has (+1/−1) unsettled at 2.99 eV. Not all of that study's levels are settled.", "At a charge of +1, it has 4 N at 2.08 to 2.14 Å, where Y had 4 N at 2.12 to 2.21 Å. At a charge of −1, it has 4 N at 2.20 to 2.62 Å, where Y had 4 N at 2.12 to 2.21 Å.", "The defect's own relaxation in DD-RSH-CAM gained 0.01 eV at +1 and 0.02 eV at −1.", "These further numbers aren't settled. A state at a charge of 0 isn't counted, since a carrier is held only weakly or loosely, and a distortion that wasn't calculated might trap it. If it is counted, then by DD-RSH-CAM's own states, at +1, 0 and −1, (+1/0) lies 0.90 eV below the conduction-band bottom, and (0/−1) lies 0.60 eV below the conduction-band bottom."]}, "run_times": ["HSE06 single point, with a search for lower states, in our DFT code (72 atoms): 175 s on 8 vCPUs (AMD EPYC).", "HSE06 relaxation, with a search for lower states, in our DFT code, 4 runs (72 atoms): 117 to 798 s each on 8 vCPUs (AMD EPYC, Intel Xeon).", "HSE06 band edges of the host in our DFT code (8 atoms): 15 s on 16 vCPUs (AMD EPYC).", "HSE06 relaxation of the host's own cell in our DFT code (8 atoms): 34 s on 8 vCPUs (AMD EPYC).", "HSE06 band edges of the host in our DFT code (8 atoms): 35 s on 8 vCPUs (Intel Xeon).", "DD-RSH-CAM single point, with a search for lower states, in our DFT code (72 atoms): 261 s on 8 vCPUs (AMD EPYC).", "DD-RSH-CAM relaxation, with a search for lower states, in our DFT code, 4 runs (72 atoms): 179 to 682 s each on 8 vCPUs (AMD EPYC, Intel Xeon).", "DD-RSH-CAM band edges of the host in our DFT code (8 atoms): 25 s on 16 vCPUs (AMD EPYC).", "DD-RSH-CAM relaxation of the host's own cell in our DFT code (8 atoms): 42 s on 8 vCPUs (AMD EPYC).", "DD-RSH-CAM band edges of the host in our DFT code (8 atoms): 39 s on 8 vCPUs (AMD EPYC).", "HSE06 single point of a reference in our DFT code, 2 runs (1 to 2 atoms): 34 to 66 s each on 8 vCPUs (AMD EPYC, Intel Xeon).", "r²SCAN single point, with a search for lower states, in our DFT code, 3 runs (72 atoms): 29 to 69 s each on 8 vCPUs (AMD EPYC, Intel Xeon).", "r²SCAN single point of a reference in our DFT code, 2 runs (1 to 2 atoms): 3 to 10 s each on 8 vCPUs (AMD EPYC, Intel Xeon)."]}